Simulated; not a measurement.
{"formula": "Tl5USe5", "space_group": "C2/m", "property": "electric field gradients and quadrupole couplings", "method": {"name": "r²SCAN+rVV10", "program": "dft", "known_error": "In our tests on 74 crystals, none a known magnet or with a U, 83 quadrupole couplings lay typically 10% from the measured ones, but small ones can be far off, and in four salts with nearly degenerate d orbitals Fe's Mössbauer splittings were mostly 1.6 to 3 times too large."}, "notes": ["The gradients are for atoms at rest. Vzz is the tensor's principal value of largest size. A site's number counts its element's sites in the structure's order.", "Spin–orbit coupling is left out, which can move the gradients at and beside Tl and U. In our tests it moved some heavy elements' by next to nothing, and Bi's in Bi₂Se₃ by over half.", "We haven't compared a gradient at Tl1, Tl2 and Tl3 with measurement, so the known error doesn't cover it.", "The gradients are those of the magnetic state, whose order, uneven filling of the orbitals or slight distortion can give a site a gradient or an asymmetry that the structure's symmetry forbids. Where it makes a site's atoms differ, the largest is given.", "The remaining notes are on the crystal's structure and ground state.", "A partly filled 5f shell has several states in r²SCAN, and a calculation can end in one that is up to 0.1 eV per atom above the lowest, with another gap and another ranking of the magnetic orders.", "The ground state's moments on uranium are the spins alone, without the orbital moments that spin–orbit coupling brings. The real moments on uranium, and their order, may be quite different, or they may vanish.", "r²SCAN puts the filled 5f levels of uranium too high and the empty ones too low, so the real gap may be much wider than r²SCAN's.", "r²SCAN+rVV10 can choose the wrong magnetic order, or give one to a crystal that really has none."], "caution": "Some of these results are doubtful; see the notes after them.", "values": {"sites": {"Tl1": {"Vzz_1e21_V_per_m2": -25.3, "asymmetry": 0.98}, "Tl2": {"Vzz_1e21_V_per_m2": 13.0, "asymmetry": 0.23}, "Tl3": {"Vzz_1e21_V_per_m2": 9.63, "asymmetry": 0.33}, "U": {"Vzz_1e21_V_per_m2": null}, "Se1": {"Vzz_1e21_V_per_m2": 2.23, "asymmetry": 0.26, "Vzz_axis": "at 89° to its shortest bond (to U)"}, "Se2": {"Vzz_1e21_V_per_m2": -5.19, "asymmetry": 0.76, "Vzz_axis": "towards a neighbouring U"}, "Se3": {"Vzz_1e21_V_per_m2": -3.37, "asymmetry": 0.95, "Vzz_axis": "towards a neighbouring U"}}}, "structure": {"cell": {"a": 14.004, "b": 5.972, "c": 9.088, "beta": 113.91}, "sites": [["Tl", "2a", 0, 0, 0], ["Tl", "4i", 0.2958, 0, 0.1931], ["Tl", "4i", 0.3575, 0, 0.712], ["U", "2c", 0, 0, 0.5], ["Se", "2d", 0, 0.5, 0.5], ["Se", "4i", 0.1416, 0, 0.8067], ["Se", "4i", 0.159, 0, 0.3995]], "relaxed_in": "r²SCAN+rVV10", "starting_structure": "a calculated one from the Alexandria database"}, "ground_state": {"method": "r²SCAN+rVV10", "program": "dft", "energy_above_hull_meV_per_atom": 69, "magnetic_order": "antiferromagnetic"}, "notes_on_the_results": {"notes": ["In 10²¹ V/m², Vzz comes out as +36.3 (asymmetry 0.23) at U. That isn't given as a value, since the f shell may be partly filled, and this calculation can't be relied on for which of its orbitals are filled.", "By Löwdin's projections, Se1's p orbital along the axis of Vzz holds 1.48 electrons, and the two across it 1.51 each on average; Se2's p orbital along the axis of Vzz holds 1.45 electrons, and the two across it 1.47 each on average; Se3's p orbital along the axis of Vzz holds 1.45 electrons, and the two across it 1.48 each on average. These counts move charge from anions to cations, so they compare only between sites with like neighbours, and to about 0.03 electron. In our tests an imbalance of under 0.2 electron followed the gradient poorly.", "Where the asymmetry is near 1, Vzz's sign and axis say little.", "The remaining notes are on the crystal's structure and ground state.", "The ground state's band edges weren't searched for again with spin–orbit coupling, so its gap with that may be too wide."]}, "run_times": {"this_property": ["r²SCAN+rVV10 single point with electric field gradients (22 atoms, 72 k-points, spin-polarised): 2.9 min on 16 vCPUs (Intel Xeon).", "r²SCAN+rVV10 single point (22 atoms, 72 k-points, spin-polarised): 3.5 min on 16 vCPUs (Intel Xeon).", "Together these used 1.7 vCPU-hours."]}}